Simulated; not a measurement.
{"formula": "Sr2Co2O5", "space_group": "Ima2", "property": "relaxed structure and ground state", "method": {"name": "vdW-DF3-opt2", "program": "VASP 6.6.1", "in_general": "The crystal is relaxed with density functional theory in VASP, a plane-wave PAW code, using vdW-DF3-opt2, a nonlocal van der Waals functional, with spin. DFT starts from a learned potential's guess (PET-MAD or PET-OMat) where that lies near the starting structure, and from the starting structure too where the guess goes far. A few collinear magnetic orders are tried wherever a moment survives, and the relaxation keeps the starting symmetry unless such an order lowers it. All this is at 0 K, for perfectly ordered crystals, without zero-point energy, spin–orbit coupling or a Hubbard U. VASP gives the energies, forces and stresses, and our own optimiser moves the atoms and the cell, with the stress corrected for the finite cutoff.", "caveats": ["This functional's exchange is a GGA's, which makes a magnetic insulator's gap far too narrow, or closes it. In our test rev-vdW-DF2 gave NiCl₂ 1.0 eV, where HSE06 gave 4.2.", "The ground state's runs didn't search the filling of the open d or f shell, so a state of lower energy, perhaps with a gap, may have been missed."]}, "notes": ["This functional's exchange is a GGA's, which makes a magnetic insulator's gap far too narrow, or closes it. In our test rev-vdW-DF2 gave NiCl₂ 1.0 eV, where HSE06 gave 4.2."], "structure": {"cell": {"a": 16.187, "b": 5.378, "c": 5.315}, "sites": [["Sr", "8c", 0.1102, 0.0074, 0], ["Co", "4a", 0, 0, 0.4973], ["Co", "4b", 0.25, 0.5645, 0.0381], ["O", "4b", 0.25, 0.6076, 0.3964], ["O", "8c", 0.0032, 0.7487, 0.2491], ["O", "8c", 0.1421, 0.0219, 0.4901]], "relaxed_in": "vdW-DF3-opt2", "starting_structure": "a measured one from the Crystallography Open Database", "before_relaxation": {"space_group": "Ima2", "cell": {"a": 15.778, "b": 5.574, "c": 5.47}, "sites": [["Sr", "8c", 0.1116, 0.0102, 0], ["Co", "4a", 0, 0, 0.496], ["Co", "4b", 0.25, 0.563, 0.02], ["O", "4b", 0.25, 0.6284, 0.372], ["O", "8c", 0.0055, 0.7456, 0.249], ["O", "8c", 0.1425, 0.0376, 0.504]]}}, "values": {"volume_Å3_per_atom": 12.85, "density_g_per_cm3": 5.36, "formation_energy_eV_per_atom": -2.012, "band_gap_eV": 0.0, "magnetic_order": "ferrimagnetic", "net_spin_moment_μB_per_formula_unit": 1.21, "largest_atomic_spin_moment_μB": 2.43}, "measured": ["Measured at an unlisted temperature: a = 15.778 Å, b = 5.574 Å and c = 5.470 Å (Solid State Sciences 10, 1924, 2008; COD 1528661). The relaxed volume is 3.8% smaller. In the measured cell, the relaxed fractional coordinates put every atom within 0.17 Å of its measured place."], "notes_on_the_results": {"notes": ["Relaxed Sr₂Co₂O₅: space group Ima2, 18 atoms in the primitive cell, 12.85 Å³ per atom, 5.36 g/cm³", "Neighbours: Sr has 9 O at 2.41 to 2.89 Å. Co1 has 6 O (4 at 1.89 and 2 at 2.30 Å) [CoO₆ octahedron, uneven bonds]. Co2 has 4 O (2 at 1.83 and 2 at 1.92 Å) [CoO₄, with angles of 100, 106 and 146°]. O1 has 2 Co at 1.92 Å (120° apart) and 2 Sr at 2.41 Å. O2 has 2 Co at 1.89 Å (177° apart) and 4 Sr at 2.58 to 2.62 Å. O3 has 2 Co at 1.83 and 2.30 Å (160° apart) and 4 Sr at 2.58 to 2.89 Å. The shortest Sr–Co distance is 3.19 Å, Co–Co 3.32 Å and Sr–Sr 3.57 Å.", "Formation energy: −2.012 eV per atom, from fcc Sr (space group Fm-3m), ferromagnetic hcp Co (space group P6_3/mmc) and O₂ molecules.", "Magnetism: ferrimagnetic, with a net moment of 1.21 μB per formula unit (μ₀M = 0.122 T). Spins are parallel out to 3.78 Å, and opposed in all of the Co1–Co2 pairs at 4.07 Å and in none of the Co2–Co2 pairs at 4.30 Å. The pairs that O bridges at over 140° are Co–O–Co at 3.78 Å (177°), all parallel; and Co–O–Co at 4.07 Å (160°), all opposed. The moments within atomic spheres, whose radii are about 0.4 of each atom's shortest bond and so grow with it, are Co1 −1.91, Co2 2.43, O1 0.35, O2 −0.15, O3 0.20 μB.", "This is the lowest state found from 23 collinear starts. On one structure close to the final one, rougher runs with fewer k-points give the states these energies in meV per Co, by the share of pairs that are opposed: this order (none of Co2–Co2 at 3.32 Å, none of Co1–Co1 at 3.78 Å and all of Co1–Co2 at 4.07 Å), −105; half of Co2–Co2 at 3.32 Å, half of Co1–Co1 at 3.78 Å and all of Co1–Co2 at 4.07 Å, −35; parallel, 0; all of Co2–Co2 at 3.32 Å, all of Co1–Co1 at 3.78 Å and all of Co1–Co2 at 4.07 Å, +30. With each relaxed and with the full k-points, this state lies 79 meV per Co below parallel spins. The list leaves out further states, from +79 up.", "Band gap (vdW-DF3-opt2): none, so it is a metal. The density of states at the Fermi level, averaged over about 0.1 eV, is 0.38 per eV per atom. Its spin polarisation is 58%, in favour of the majority spin."]}, "run_times": {"this_calculation": ["VASP, vdW-DF3-opt2 single point, 28 runs: from 69 s (18 atoms, 24 k-points, spin-polarised, light settings) to 19 min (36 atoms, 32 k-points, spin-polarised, light settings) on 32 vCPUs, summing to 3.7 h.", "The learned potential PET-OMat, finite-difference Hessian to precondition DFT's relaxation, 8 runs: from 8 s (18 atoms) to 14 s (36 atoms) on 4 vCPUs, summing to 83 s.", "VASP, vdW-DF3-opt2 relaxation, 7 runs (spin-polarised): from 12 min (18 atoms, 120 k-points, 3 steps) to 3.0 h (18 atoms, 120 k-points, 16 steps) on 32 vCPUs, summing to 7.9 h.", "VASP, vdW-DF3-opt2 relaxation, unconverged (18 atoms, 120 k-points, spin-polarised, 26 steps): 1.8 h on 32 vCPUs (AMD EPYC).", "VASP, vdW-DF3-opt2 single point with band energies (18 atoms, 192 k-points, bands at 106 k-points, spin-polarised): 13 min on 32 vCPUs (AMD EPYC).", "Together these used 435 vCPU-hours."]}}